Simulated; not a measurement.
{"formula": "Zr3O", "space_group": "R-3c", "property": "phonon-limited electrical resistivity", "method": {"name": "Harmonic phonons and their coupling to the electrons by linear response in r²SCAN, without spin–orbit coupling, and then the Boltzmann equation, whose result our own script scales to the converged plasma energy", "program": "dft", "known_error": "In our tests it gave 0.35 to 1.6 times the measured resistivities of 37 compounds, and typically 0.85 times."}, "notes": ["The mesh of phonons stands for a supercell 11 Å wide. The electrons' smearing of 0.4 eV, with which the phonons were calculated, can hide a weak charge-density wave. For the sums over the Fermi surface, the phonons and their coupling were interpolated onto a much denser mesh.", "The resistivity that is given without an axis is the inverse of the conductivity's mean over directions, the mean free path is a mean too, and the plasma energy a root mean square.", "In our tests on 20 superconductors, λ in r²SCAN was typically 1.5 times the value inferred from experiment."], "caution": "Some of these results are doubtful; see the notes after them.", "values": {"resistivity_300K_microohm_cm": 57, "resistivity_by_axis_300K_microohm_cm": {"a": 82, "c": 36}, "resistivity_rise_300K_percent_per_K": 0.37, "resistivity_77K_microohm_cm": 8.2, "resistivity_of_8nm_wire_along_best_of_three_axes_300K_microohm_cm": 55, "current_weighted_mean_free_path_300K_nm": 6.2, "drude_lifetime_300K_fs": 19, "electronic_thermal_conductivity_by_wiedemann_franz_300K_W_per_m_K": 13, "plasma_energy_eV": 2.1, "plasma_energy_by_axis_eV": {"a": 1.8, "c": 2.7}, "root_mean_square_fermi_speed_1e6_m_per_s": 0.31, "states_of_both_spins_at_fermi_level_per_eV_per_atom": 0.32, "electron_phonon_coupling_lambda": 0.22, "transport_electron_phonon_coupling": 0.23, "phonon_energy_below_which_half_of_the_transport_coupling_lies_meV": 19, "phonon_energy_below_which_half_of_the_resistivity_at_77K_lies_meV": 16}, "structure": {"cell": {"a": 5.656, "c": 15.583}, "sites": [["Zr", "18e", 0.3418, 0, 0.25], ["O", "6b", 0, 0, 0]], "relaxed_in": "r²SCAN", "starting_structure": "a measured one from the Crystallography Open Database"}, "ground_state": {"method": "r²SCAN", "program": "dft", "energy_above_hull_meV_per_atom": 0, "magnetic_order": "none"}, "notes_on_the_results": {"notes": ["The density of states is averaged over much less than 0.1 eV, and a mean over that range differs from it.", "In μΩ cm, the resistivity is 1207 times the transport coupling, λ_tr, over the square of the plasma energy in eV, times 0.94 for how fully 300 K excites the phonons, and times 1.00 for the rest: the current favours the states that scatter least, and the bands change within kT of the Fermi level. The rise with temperature and the value at 77 K are by Ziman's formula, which at 77 K lay 10 to 80% above the full Boltzmann equation in our tests.", "The wire is a square one along c, the best of three directions at right angles, whose walls scatter every electron diffusely. Wires in other directions may differ: in our two tests on cubic metals, they gave up to 7% more in NiAl, and about twice as much in ReO₃.", "The mean free path isn't scaled to the converged plasma energy, and its convergence with the mesh for the Fermi surface wasn't checked. With an eighth of the points on the mesh for the Fermi surface, the resistivity comes out within 1%, and changes by up to 3% along single directions, and the wire's differs by 10%. The full mesh's density of states is within 3% of the converged one. The phonons' own mesh wasn't refined."]}, "run_times": {"this_property": ["r²SCAN single point, 2 runs (8 atoms): 8 s (4×4×4 k-mesh) and 25 s (9×9×9 k-mesh) on 4 vCPUs (AMD EPYC).", "r²SCAN relaxation (8 atoms, 320 k-points, 2 steps): 7 s on 16 vCPUs (AMD EPYC).", "r²SCAN DFPT electron–phonon coupling with its ground state, Boltzmann resistivity and Eliashberg equations (8 atoms, 6×6×6 k-mesh, 2×2×2 q-mesh, 16×16×16 fine k- and q-mesh): 25 min on 60 vCPUs (Intel Xeon).", "Together these used 26 vCPU-hours."]}}